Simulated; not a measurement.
{"formula": "K3Rh(C2O4)2Cl2·4H2O", "space_group": "C2/m", "property": "effective masses", "method": {"name": "r²SCAN without spin–orbit coupling or phonons, as the bare bands' conductivity masses, averaged over each edge's carriers at 300 K", "program": "The DFT code and BoltzTraP2 26.3.1"}, "notes": ["A carrier's mass is the harmonic mean over directions.", "The distance to the next band is the least at one k-point, among the states within 0.1 eV of the edge.", "Values are capped at 50 mₑ. A heavier mass is only rough, and the interpolation's noise can make it far too light.", "Coordinates of k are in the reciprocal axes of the conventional cell.", "The remaining notes are on the crystal's structure and ground state.", "In our tests on compounds of Rh, Ir, Pd, Pt or Au with oxygen or a halogen, the gap in r²SCAN was typically 30 to 50% narrower than HSE06's, which may itself be too wide."], "caution": "Some of these results are doubtful; see the notes after them.", "structure": {"cell": {"a": 11.627, "b": 11.736, "c": 6.251, "beta": 116.91}, "sites": [["K", "2a", 0, 0, 0], ["K", "4h", 0, 0.2673, 0.5], ["Rh", "2b", 0, 0.5, 0], ["H", "8j", 0.131, 0.2454, 0.0864], ["H", "8j", 0.2127, 0.1586, 0.0316], ["C", "8j", 0.2307, 0.434, 0.392], ["O", "8j", 0.1281, 0.1934, 0.9629], ["O", "8j", 0.1234, 0.387, 0.2414], ["O", "8j", 0.1735, 0.1182, 0.4692], ["Cl", "4i", 0.364, 0, 0.1868]], "relaxed_in": "r²SCAN", "starting_structure": "a calculated one from the Materials Project"}, "values": {"electron_mass_mₑ": 8.5, "electron_masses_by_direction_mₑ": {"along c": 2.9, "normal to the bc plane": "over 50", "along b": "over 50"}, "electron_density_of_states_mass_mₑ": 13, "effective_density_of_conduction_states_at_300_K_per_cm3": 1.1e+21, "conduction_bottom_at": "zone-boundary point k = (0.5, 0.5, −0.5)", "distance_to_the_next_conduction_band_eV": 0.68, "hole_mass_mₑ": 6.9, "hole_masses_by_direction_mₑ": {"along b": 4.7, "at 26° from the normal to the ab plane": 5.0, "at 5° from [10−1]": "over 50"}, "hole_density_of_states_mass_mₑ": 8.8, "effective_density_of_valence_states_at_300_K_per_cm3": 6.5e+20, "valence_top_at": "zone-boundary point k = (0, 0, 0.5)", "distance_to_the_next_valence_band_eV": 0.01}, "ground_state": {"method": "r²SCAN", "program": "dft", "energy_above_hull_meV_per_atom": 53, "magnetic_order": "none"}, "notes_on_the_results": {"notes": ["The conduction band comes within 0.02 eV of its bottom at the zone-boundary point k = (0, 0, 0.5) too.", "Electrons, whose edge lies at the zone-boundary point k = (0.5, 0.5, −0.5): 2.85 mₑ along c, 550 normal to the bc plane and 1300 along b, with a harmonic mean of 8.49. Their band comes within 0.02 eV of that edge at the zone-boundary point k = (0, 0, 0.5), where the gap counts as direct. Their density-of-states mass, with all bands and valleys, is 12.6 mₑ. At the edge's own wavevector, the next band lies 0.80 eV higher. Among the states within 0.1 eV of the edge, that vertical distance falls to about 0.68 eV.", "Holes, whose edge lies at the zone-boundary point k = (0, 0, 0.5): 4.66 mₑ along b, 5.02 at 26° from the normal to the ab plane and 56 at 5° from [10−1], with a harmonic mean of 6.95. Their density-of-states mass, with all bands and valleys, is 8.78 mₑ. At the edge's own wavevector, the next band lies 0.10 eV lower. Among the states within 0.1 eV of the edge, that vertical distance falls to about 0.01 eV."], "on_the_method": {"known_error": "We have no test on bands as narrow as its electrons' and holes', whose masses depend strongly on the functional, and whose real carriers often hop as small polarons."}}, "run_times": {"this_property": ["r²SCAN single point with band energies, 4 runs (30 atoms, 24 k-points): from 9 s (bands at 46 k-points) to 31 s (bands at 320 k-points) on 16 vCPUs (AMD EPYC), summing to 90 s.", "r²SCAN single point with band energies (30 atoms, 24 k-points, bands at 1 k-point): 12 s on 4 vCPUs (AMD EPYC).", "BoltzTraP2, band interpolation and Boltzmann transport (30 atoms, 4 bands, 298 irreducible k-points): 3 s on 4 vCPUs (AMD EPYC).", "Together these used 25 vCPU-minutes."]}}